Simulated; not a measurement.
{"material": "MoTeSe on PtSSe", "family": "stacked monolayers of transition-metal dichalcogenides", "design": {"first": "PtSSe", "second": "MoTeSe"}, "what": "The band offsets of one monolayer on another. The barrier for an electron is the second sheet's conduction edge less the first's, and for a hole the first's valence edge less the second's. Where a sheet's two faces are of different elements, the one named last faces the other sheet. A polar sheet's free structure may be given either way up. No sheet's stability was tested. Structures are Cartesian, in Å.", "method": "Each free sheet is relaxed in r²SCAN+rVV10 within its structure type, after a rough relaxation in PBEsol. Its band edges against the vacuum are HSE06's, with r²SCAN's shift by spin–orbit coupling. A slightly strained common cell, relaxed in r²SCAN+rVV10, adds the dipole that joining makes. It stands for a twisted or incommensurate stack, on which the spacing and binding depend. The sheets' mixing of states and screening of each other are left out, as are excitons, and an alloy is one ordered cell. All is in VASP, without spin polarisation.", "check_against_measurements": {"summary": "Five measured barriers for electrons, all between dichalcogenides of Mo, W or Pt, were missed by 0.07 eV on average, and the difference between two that share a sheet by 0.13 eV, against 0.29 for predicting no change. Three are differences of excitons' energies that neglect their binding, so are probably too small (Baranowski 2017, Catanzaro 2023, Zhao 2024), one is converted from a valence offset (Li 2021, with Goryca 2019's gaps), and the only one from tunnelling spectra was missed by 0.26 eV (Zhang 2025). No polar sheet, no sheet of Zr, Hf or Pd, and no gap or binding energy was checked.", "properties": {"barrier for electrons": {"bar": "missed, with only five measured junctions and four independent changes, where it asks for six of each (their error in a change was 0.13 eV, against 0.29 for predicting none)", "least_change_taken_as_resolved": "0.3 eV"}}, "failed": {"barrier for holes": "an error in a change of 1.12 eV, against a bar of 0.35 and 1.07 for predicting no change, mostly through three doubtful measurements among nine"}}, "caution": "Some of these results are doubtful; see the notes after them.", "first": {"name": "PtSSe", "formula": "PtSeS", "structure_type": "octahedra, like CdI₂", "edges_against_the_facing_vacuum_eV": {"r2SCAN": {"valence": -5.9, "conduction": -4.115}, "HSE06": {"valence": -6.179, "conduction": -3.911}, "HSE06_with_spin_orbit_shift": {"valence": -6.042, "conduction": -3.931}}, "edges_in_this_cell's_zone": ["Γ", "0.45 Å⁻¹ from Γ"], "gap_eV": 2.111, "least_direct_gap_eV": 2.29, "vacuum_rise_from_far_to_facing_side_eV": -0.744, "before_relaxing": {"symbols": ["S", "Pt", "Se"], "cell": [[3.4463, 0.0, 0.0], [-1.72315, 2.984583, 0.0], [0.0, 0.0, 16.970596]], "positions": [[-0.0, 1.989722, 7.0], [0.0, 0.0, 8.359818], [1.72315, 0.994861, 9.970596]]}, "relaxed": {"symbols": ["S", "Pt", "Se"], "cell": [[3.606292, 0.0, 0.0], [-1.803146, 3.12314, 0.0], [0.0, 0.0, 16.576884]], "positions": [[-0.0, 2.082093, 7.0], [-0.0, 0.0, 8.224162], [1.803146, 1.041047, 9.576884]]}}, "second": {"name": "MoTeSe", "formula": "MoTeSe", "structure_type": "trigonal prisms, like MoS₂", "edges_against_the_facing_vacuum_eV": {"r2SCAN": {"valence": -5.721, "conduction": -4.343}, "HSE06": {"valence": -5.924, "conduction": -4.208}, "HSE06_with_spin_orbit_shift": {"valence": -5.808, "conduction": -4.215}}, "edges_in_this_cell's_zone": ["K", "K"], "gap_eV": 1.592, "least_direct_gap_eV": 1.592, "vacuum_rise_from_far_to_facing_side_eV": 0.82, "before_relaxing": {"symbols": ["Se", "Mo", "Te"], "cell": [[3.3536, 0.0, 0.0], [-1.6768, 2.904303, 0.0], [0.0, 0.0, 17.613473]], "positions": [[-0.0, 1.936202, 7.0], [0.0, 0.0, 8.674731], [-0.0, 1.936202, 10.613473]]}, "relaxed": {"symbols": ["Se", "Mo", "Te"], "cell": [[3.423682, 0.0, 0.0], [-1.711841, 2.964995, 0.0], [0.0, 0.0, 17.458476]], "positions": [[-0.0, 1.976664, 7.0], [-0.0, 0.0, 8.606471], [-0.0, 1.976664, 10.458476]]}}, "alignment": "type I, with both carriers lowest in MoTeSe", "barriers_from_first_into_second_eV": {"electron": -0.255, "hole": -0.264}, "stack": {"principal_strains": [[-0.0059, -0.0059], [0.006, 0.006]], "spacing_A": 3.477, "rigid_binding_meV_per_A2": 16.13, "rise_of_second_sheet_by_the_dipole_eV": 0.03, "before_relaxing": {"symbols": ["S", "Pt", "Se", "S", "Pt", "Se", "S", "Pt", "Se", "S", "Pt", "Se", "S", "Pt", "Se", "S", "Pt", "Se", "S", "Pt", "Se", "S", "Pt", "Se", "S", "Pt", "Se", "S", "Pt", "Se", "S", "Pt", "Se", "S", "Pt", "Se", "Se", "Mo", "Te", "Se", "Mo", "Te", "Se", "Mo", "Te", "Se", "Mo", "Te", "Se", "Mo", "Te", "Se", "Mo", "Te", "Se", "Mo", "Te", "Se", "Mo", "Te", "Se", "Mo", "Te", "Se", "Mo", "Te", "Se", "Mo", "Te", "Se", "Mo", "Te", "Se", "Mo", "Te"], "cell": [[12.418632, 0.0, 0.0], [-6.209316, 10.754851, 0.0], [0.0, 0.0, 23.31136]], "positions": [[-1.034887, 8.962375, 7.0], [-3.104658, 8.962375, 8.224162], [-2.069772, 7.1699, 9.576884], [-1.034887, 5.377425, 7.0], [-3.104658, 5.377425, 8.224162], [-2.069772, 3.58495, 9.576884], [2.069771, 7.1699, 7.0], [-0.0, 7.1699, 8.224162], [1.034886, 5.377425, 9.576884], [5.174429, 8.962375, 7.0], [3.104658, 8.962375, 8.224162], [4.139544, 7.1699, 9.576884], [2.069771, 3.58495, 7.0], [-0.0, 3.58495, 8.224162], [1.034886, 1.792475, 9.576884], [5.174429, 5.377425, 7.0], [3.104658, 5.377425, 8.224162], [4.139544, 3.58495, 9.576884], [-4.139545, 7.1699, 7.0], [6.209316, 7.1699, 8.224162], [7.244202, 5.377425, 9.576884], [2.069772, 0.0, 7.0], [0.0, 0.0, 8.224162], [-5.17443, 8.962375, 9.576884], [5.17443, 1.792475, 7.0], [3.104658, 1.792475, 8.224162], [4.139544, 0.0, 9.576884], [8.279087, 3.58495, 7.0], [6.209316, 3.58495, 8.224162], [7.244202, 1.792475, 9.576884], [8.279088, 0.0, 7.0], [6.209316, 0.0, 8.224162], [1.034886, 8.962375, 9.576884], [-1.034886, 1.792475, 7.0], [9.313974, 1.792475, 8.224162], [10.34886, 0.0, 9.576884], [6.996955, 5.685307, 12.852884], [7.474595, 7.615666, 14.459355], [6.996955, 5.685307, 16.31136], [7.952235, 2.376123, 12.852884], [8.429874, 4.306481, 14.459355], [7.952235, 2.376123, 16.31136], [2.698198, 9.821788, 12.852884], [9.385154, 0.997296, 14.459355], [2.698198, 9.821788, 16.31136], [3.653477, 6.512604, 12.852884], [4.131117, 8.442962, 14.459355], [3.653477, 6.512604, 16.31136], [4.608757, 3.203419, 12.852884], [5.086397, 5.133777, 14.459355], [4.608757, 3.203419, 16.31136], [-0.64528, 10.649084, 12.852884], [6.041676, 1.824592, 14.459355], [-0.64528, 10.649084, 16.31136], [0.31, 7.3399, 12.852884], [0.787639, 9.270258, 14.459355], [0.31, 7.3399, 16.31136], [1.265279, 4.030715, 12.852884], [1.742919, 5.961073, 14.459355], [1.265279, 4.030715, 16.31136], [2.220559, 0.72153, 12.852884], [2.698198, 2.651889, 14.459355], [2.220559, 0.72153, 16.31136], [-3.033478, 8.167196, 12.852884], [-2.555839, 10.097554, 14.459355], [-3.033478, 8.167196, 16.31136], [-2.078199, 4.858011, 12.852884], [-1.600559, 6.78837, 14.459355], [-2.078199, 4.858011, 16.31136], [11.295713, 1.548826, 12.852884], [-0.64528, 3.479185, 14.459355], [11.295713, 1.548826, 16.31136], [6.041676, 8.994492, 12.852884], [0.31, 0.17, 14.459355], [6.041676, 8.994492, 16.31136]]}, "relaxed": {"symbols": ["S", "Pt", "Se", "S", "Pt", "Se", "S", "Pt", "Se", "S", "Pt", "Se", "S", "Pt", "Se", "S", "Pt", "Se", "S", "Pt", "Se", "S", "Pt", "Se", "S", "Pt", "Se", "S", "Pt", "Se", "S", "Pt", "Se", "S", "Pt", "Se", "Se", "Mo", "Te", "Se", "Mo", "Te", "Se", "Mo", "Te", "Se", "Mo", "Te", "Se", "Mo", "Te", "Se", "Mo", "Te", "Se", "Mo", "Te", "Se", "Mo", "Te", "Se", "Mo", "Te", "Se", "Mo", "Te", "Se", "Mo", "Te", "Se", "Mo", "Te", "Se", "Mo", "Te"], "cell": [[12.418632, 0.0, 0.0], [-6.209316, 10.754851, 0.0], [0.0, 0.0, 23.523249]], "positions": [[-1.034769, 8.961842, 7.0], [-3.104711, 8.96218, 8.234597], [-2.066547, 7.16923, 9.60301], [-1.034116, 5.377666, 7.00085], [9.315234, 5.377181, 8.235447], [10.348842, 3.581408, 9.602352], [2.069602, 7.171069, 7.00041], [0.000336, 7.169952, 8.234431], [1.033116, 5.381346, 9.602752], [5.174512, 8.96281, 7.00157], [3.104401, 8.96352, 8.234528], [4.142197, 7.174417, 9.597985], [2.069765, 3.585652, 7.001465], [0.000501, 3.584509, 8.235863], [1.034436, 1.794837, 9.604316], [5.174297, 5.377767, 7.001234], [3.104182, 5.377647, 8.235028], [4.136613, 3.587078, 9.595991], [8.280334, 7.169181, 7.00086], [6.2095, 7.170627, 8.23261], [7.245701, 5.374907, 9.594026], [2.069773, -0.000527, 7.001513], [-0.000279, 0.00034, 8.238621], [7.249502, 8.961415, 9.601653], [5.173749, 1.791646, 7.000983], [3.103749, 1.791503, 8.234467], [4.137305, -0.000676, 9.603161], [8.279256, 3.5846, 7.001356], [6.209116, 3.584604, 8.23157], [7.240666, 1.789303, 9.599054], [8.27786, -7.3e-05, 7.000839], [6.208903, -0.000369, 8.236201], [1.034368, 8.961844, 9.604422], [11.383802, 1.792393, 7.002033], [9.314423, 1.792342, 8.235182], [10.348052, -0.000966, 9.60423], [6.99533, 5.687931, 13.087922], [7.474044, 7.617478, 14.679665], [6.996956, 5.685385, 16.523249], [7.955523, 2.379193, 13.08194], [8.430563, 4.30742, 14.68009], [7.952292, 2.376181, 16.522964], [2.696146, 9.820654, 13.074992], [9.386403, 0.996812, 14.677778], [2.698564, 9.821728, 16.522239], [3.649182, 6.508633, 13.083038], [4.130382, 8.442377, 14.678619], [3.653606, 6.51268, 16.522783], [4.61257, 3.199697, 13.085819], [5.085794, 5.133265, 14.681005], [4.608775, 3.20362, 16.522959], [-0.641593, 10.648075, 13.075953], [6.043565, 1.823906, 14.680076], [-0.645239, 10.64906, 16.522493], [0.308544, 7.339294, 13.073416], [0.788152, 9.269577, 14.678495], [0.309929, 7.339888, 16.522313], [1.26557, 4.028719, 13.076796], [1.741302, 5.959733, 14.67905], [1.265134, 4.030658, 16.522152], [2.223156, 0.719961, 13.07511], [2.698044, 2.651017, 14.678555], [2.220306, 0.721549, 16.522029], [-3.03479, 8.169642, 13.076597], [-2.555229, 10.098485, 14.678267], [-3.03358, 8.167366, 16.522486], [-2.078372, 4.863405, 13.077422], [-1.601261, 6.789408, 14.678591], [-2.078336, 4.857843, 16.522558], [11.296029, 1.549755, 13.073969], [-0.64592, 3.479148, 14.67729], [11.295801, 1.548883, 16.521981], [6.037806, 8.994065, 13.07851], [0.310091, 0.170534, 14.676779], [6.041659, 8.994612, 16.522339]]}}, "notes_on_the_results": {"warnings": ["One barrier is too near zero for this method to settle the type of alignment."]}, "run_times": ["r²SCAN+rVV10 relaxation of a free sheet in VASP, on 9×9 k-points, 2 runs (3 atoms): 276 to 334 s each on 16 vCPUs (Intel Xeon).", "r²SCAN and HSE06 bands of a free sheet in VASP, on 18×18 k-points, 2 runs (3 atoms): 274 to 312 s each on 16 vCPUs (AMD EPYC, Intel Xeon).", "r²SCAN bands of a free sheet with spin–orbit coupling in VASP, on 36×36 k-points, 2 runs (3 atoms): 374 to 416 s each on 16 vCPUs (Intel Xeon).", "r²SCAN+rVV10 search for the stack's spacing in VASP, on 2×2 k-points (75 atoms): 1,351 s on 60 vCPUs (AMD EPYC).", "r²SCAN+rVV10 relaxation of the stack in VASP, on 2×2 k-points (75 atoms): 969 s on 60 vCPUs (AMD EPYC).", "r²SCAN+rVV10 energy and dipole of the stack in VASP, on 2×2 k-points (75 atoms): 696 s on 60 vCPUs (AMD EPYC).", "r²SCAN+rVV10 energy and dipole of the stack's lower sheet in VASP, on 2×2 k-points (36 atoms): 1,457 s on 60 vCPUs (AMD EPYC).", "r²SCAN+rVV10 energy and dipole of the stack's upper sheet in VASP, on 2×2 k-points (39 atoms): 567 s on 60 vCPUs (AMD EPYC)."]}